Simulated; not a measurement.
{"series": "the Si 2p line of Si that is bonded to two N and two Si at an interface, from that of the Si there, by the stack", "what_changes": "the stack, and the atom's own place and strain", "about": "These values are gathered from the members' own records, and the series may have further members that aren't given here. A pair of members is compared in the methods that have both. The methods disagree on it if two put it in opposite orders, each by more than any stated margin, and it's otherwise too close to tell if one is within that margin. Signs are counted likewise. A percentage is null where the mean size is within the margin. Agreement between methods doesn't show that they're right.", "quantities": [{"quantity": "its shift, in eV", "methods_and_checks": ["XPS binding energies by ΔSCF in VASP 6.6.1, with plane waves to 420 eV and PAW potentials, in the screened hybrid HSE06, the meta-GGA r²SCAN and the GGA PBEsol, each self-consistent. A binding energy is the total energy with one core electron taken from one atom, less the ground state's, with the atoms held. The valence electrons relax about the hole. The hole is spherical and has no spin, and the other core electrons are frozen, so there are no multiplets, spin–orbit splittings, satellites or widths. The structures were relaxed beforehand in our DFT code's HSE06. The runs have the one k-point (¼, ¼, ¼). The electron leaves the cell, and the hole's periodic images are removed by this study's own solution of Komsa and Pasquarello's model, with the layers' calculated optical permittivities. That leaves a lone hole at its nearest interface, with the thick layer on each side going on for ever, and with any layer of under 8.5 Å between them as it is. No layer has free carriers. Each binding energy is calculated as a difference from the same line in a gas, and put on an absolute scale by the measured Si 2p at 107.3 eV in SiH₄ (as given in Ozaki, arXiv:1607.05544, 2016). A shift uses no measured value. The valence edge of Si is its bulk's, at the layer's middle in the clean stack, in each functional's own bands, and a crystal's includes spin–orbit coupling. Its distance from this cell's last filled level is our DFT code's, with r²SCAN's for PBEsol. A measurement from the Fermi level is higher by that level's height over the edge. Against measurements, this study's HSE06 values (r²SCAN's at metals) were off on average by 0.32 eV (28.4%) in 55 shifts of atoms at interfaces or defects (with the right sign in 50 of the 51 of 0.3 eV or more), 0.33 eV (12.1%) in 16 shifts between layers (with the right sign in 16 of the 16 of 0.3 eV or more) and 0.42 eV (42% of a typical shift of 1 eV) in 38 lines counted from another element's or from a metal's Fermi level. Our marks are 25% with nine right signs in ten for each of the first two groups, and 0.5 eV for the third. By those, the first misses. Without GeO₂'s values, whose miss led us to change Ge's PAW file, the first group was 0.29 eV (26.6%) off, and the first misses. 49 more measured values have no calculated one. A measured peak's assignment to a bonding is itself often inferred, and some were measured on another shell, as Ga's and Ge's 3d. Of the shifts in the first two groups, Si's 36 were 0.20 eV (10.8%) off. As a test of the frozen core, HSE06's shifts between gas molecules were set against all-electron ΔSCF in PySCF: Si 2p was, on average over 5 shifts, 0.26 eV (12%) too large. Each value is one atom's, in one small model, and atoms of one bonding differ by a few tenths of an eV in a glass. The core is frozen but for the hole."], "members": [{"member": "Si110 in a stack of Si₃N₄ on Si(001), 1.2 Å into the Si from interface 1", "HSE06": 1.43, "r²SCAN": 1.45, "PBEsol": 1.28}, {"member": "Si116 in a stack of Si₄O₅N₂ on Si(001), 1.2 Å into the Si from interface 1", "HSE06": 1.26, "r²SCAN": 1.3, "PBEsol": 1.15}, {"member": "Si118 in a stack of Si₂N₂O on Si(001), 0.3 Å into the amorphous Si₂N₂O from interface 1", "HSE06": 0.98, "r²SCAN": 1.02, "PBEsol": 0.89}, {"member": "Si7 in a stack of Si₂N₂O on Si(001), 0.7 Å into the Si from interface 2", "HSE06": 1.62, "r²SCAN": 1.64, "PBEsol": 1.45}], "agreement": {"margin": 0.1, "all methods": {"on_each_member's_sign": {"agree": 4, "disagree": 0}, "on_each_pair's_order": {"agree": 6, "disagree": 0}}, "r²SCAN against HSE06": {"on_each_member's_sign": {"agree": 4, "disagree": 0}, "on_each_pair's_order": {"agree": 6, "disagree": 0}, "mean_difference": 0.03, "mean_absolute_difference_as_percent_of_the_mean_size": 2.3, "mean_absolute_difference_in_changes_between_members_as_percent_of_their_mean_size": 3.8}, "PBEsol against HSE06": {"on_each_member's_sign": {"agree": 4, "disagree": 0}, "on_each_pair's_order": {"agree": 6, "disagree": 0}, "mean_difference": -0.13, "mean_absolute_difference_as_percent_of_the_mean_size": 9.8, "mean_absolute_difference_in_changes_between_members_as_percent_of_their_mean_size": 13.4}}}]}